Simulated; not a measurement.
{"formula": "PbSnTe2", "space_group": "R-3m", "property": "Seebeck coefficient against doping and temperature", "of": {"carriers": "holes"}, "method": {"name": "Boltzmann equation at a constant relaxation time, on HSE06's bands with spin–orbit coupling, as our own script fitted them to its levels and r²SCAN's", "program": "The DFT code and BoltzTraP2 26.3.1", "known_error": "In our tests on five undoped semimetals at 300 K, it had the wrong sign in two, and missed the measured coefficients by 8 to 79 μV/K, while it gave another, Fe₂VAl, a false gap of about 1 eV. In later tests with the DFT code on ScAs and WSi₂, whose bands overlap by over 1 eV, it had the right signs, and missed their small coefficients by up to 7 μV/K. In our tests on 16 doped crystals with gaps under 1 eV in r²SCAN, it missed 66 measured coefficients by 20 μV/K in the median, and nine in ten by under 70."}, "notes": ["BoltzTraP2 interpolated the bands from 379 k-points that symmetry leaves distinct, and misses further points near the edges by about 5 meV.", "Each mass is that of one parabolic band with as many holes and the same conductivity or Seebeck coefficient. Those are of the holes alone, and count the undoped crystal's own among them.", "The values without an axis are for grains of all orientations side by side.", "While one sign of carrier conducts, the coefficient depends on how the relaxation time changes with energy, and not on its length. The second set of values has scattering in proportion to the density of states, which in doped crystals missed measurements by more, nearly always falling short, and sometimes had the wrong sign.", "Doping only moves the Fermi level in the static crystal's bands, which is crude at 10²¹ per cm³. Phonon drag and polarons are left out, and whether the crystal can be so doped or so heated isn't calculated.", "The remaining notes are on the crystal's structure and ground state.", "Without spin–orbit coupling, the gap in r²SCAN+rVV10 of a compound of Pb, Bi or Po can be far wider than the real one, as it is in PbTe and Bi₂Te₃.", "With spin–orbit coupling a gap in r²SCAN+rVV10 is usually too narrow, so it needn't be nearer the real one than the gap without."], "caution": "Some of these results are doubtful; see the notes after them.", "structure": {"cell": {"a": 4.534, "c": 22.218}, "sites": [["Pb", "3a", 0, 0, 0], ["Sn", "3b", 0, 0, 0.5], ["Te", "6c", 0, 0, 0.2473]], "relaxed_in": "r²SCAN+rVV10", "starting_structure": "a calculated one from the Materials Project"}, "values": {"net_doping_per_cm3": [1e+18, 1e+19, 1e+20, 1e+21], "seebeck_coefficient_microvolt_per_K": {"300 K": [191, 103, 103, 41], "600 K": [72, 221, 182, 77], "900 K": [43, 142, 232, 106]}, "seebeck_coefficient_with_scattering_by_density_of_states_microvolt_per_K": {"300 K": [95, 8, -30, 20], "600 K": [6, 40, -19, 21], "900 K": [-11, 2, 5, 12]}, "seebeck_coefficient_by_axis_microvolt_per_K": {"a": {"300 K": [195, 103, 103, 42], "600 K": [72, 223, 183, 77], "900 K": [41, 140, 233, 105]}, "c": {"300 K": [184, 101, 102, 41], "600 K": [73, 219, 181, 76], "900 K": [48, 144, 231, 106]}}, "conductivity_over_relaxation_time_1e18_per_ohm_m_s": {"300 K": [0.74, 4.5, 24, 160], "600 K": [1.7, 3.5, 22, 150], "900 K": [4.8, 5.2, 19, 130]}, "conductivity_over_relaxation_time_by_axis_1e18_per_ohm_m_s": {"a": {"300 K": [0.69, 4.4, 23, 150], "600 K": [1.6, 3.4, 21, 140], "900 K": [4.6, 5.0, 18, 130]}, "c": {"300 K": [0.84, 4.8, 26, 170], "600 K": [1.9, 3.8, 23, 150], "900 K": [5.0, 5.5, 20, 140]}}, "undoped_seebeck_coefficient_microvolt_per_K": {"300 K": 10, "600 K": 21, "900 K": 31}, "undoped_seebeck_coefficient_with_scattering_by_density_of_states_microvolt_per_K": {"300 K": 1, "600 K": -8, "900 K": -13}, "undoped_seebeck_coefficient_by_axis_microvolt_per_K": {"a": {"300 K": 11, "600 K": 20, "900 K": 28}, "c": {"300 K": 9, "600 K": 24, "900 K": 36}}, "undoped_conductivity_over_relaxation_time_1e18_per_ohm_m_s": {"300 K": 0.3, "600 K": 1.7, "900 K": 4.7}, "undoped_conductivity_over_relaxation_time_by_axis_1e18_per_ohm_m_s": {"a": {"300 K": 0.28, "600 K": 1.6, "900 K": 4.6}, "c": {"300 K": 0.35, "600 K": 1.8, "900 K": 5.0}}, "undoped_carriers_of_each_sign_per_cm3": {"300 K": 2e+17, "600 K": 2.2e+18, "900 K": 9.9e+18}, "fermi_level_below_the_valence_band_top_eV": {"300 K": [0.02, 0.11, 0.25, 0.43], "600 K": [-0.03, 0.05, 0.2, 0.41], "900 K": [-0.05, -0.02, 0.14, 0.39]}, "conductivity_mass_in_electron_masses": {"300 K": [0.041, 0.062, 0.12, 0.18], "600 K": [0.077, 0.088, 0.13, 0.19], "900 K": [0.13, 0.13, 0.15, 0.22]}, "seebeck_mass_in_electron_masses": {"300 K": [0.11, 0.17, 0.8, 1.4], "600 K": [0.29, 0.37, 0.89, 1.3], "900 K": [0.69, 0.72, 0.99, 1.3]}, "highest_power_factor_over_relaxation_time_1e10_W_per_m_K2_s": {"300 K": 48, "600 K": 110, "900 K": 170}, "doping_at_that_power_factor_per_cm3": {"300 K": 4e+20, "600 K": 4e+20, "900 K": 5e+20}, "seebeck_coefficient_at_that_power_factor_microvolt_per_K": {"300 K": 80, "600 K": 124, "900 K": 147}, "with_a_coefficient_of_at_least_100_microvolt_per_K": {"highest_power_factor_over_relaxation_time_1e10_W_per_m_K2_s": {"300 K": 36}, "doping_at_that_power_factor_per_cm3": {"300 K": 2e+20}, "seebeck_coefficient_at_that_power_factor_microvolt_per_K": {"300 K": 100}}, "gap_of_these_bands_eV": 0.06}, "ground_state": {"method": "r²SCAN+rVV10", "program": "dft", "energy_above_hull_meV_per_atom": 5, "magnetic_order": "none"}, "notes_on_the_results": {"notes": ["The bands are r²SCAN's, corrected by a fit to HSE06's own levels at 74 k-points. Near the edges the fit misses a point that is left out of it by about 4 meV, on average.", "The bands have a gap of 0.06 eV, against a gap of 0.02 eV in r²SCAN with spin–orbit coupling. A narrow gap or an overlap can change much with the method, and these results with it.", "Within 0.3 eV of their top, the valence bands have maxima at the zone-boundary point k = (0, 0.5, 1) (3 valleys), at Γ (one valley, 0.03 eV lower), at a point near k = (0.19, 0.19, 0) (6 valleys, 0.21 eV lower) and at a point near k = (0.13, 0, 1.16) (6 valleys, 0.26 eV lower). Here k is in the reciprocal axes of the conventional cell. Valleys with a barrier of under 15 meV between them count as one.", "The undoped crystal's own electrons and holes change the coefficient by 10 μV/K or more up to 10¹⁸ per cm³ at 300 K, up to 10¹⁹ at 600 K and up to 10¹⁹ at 900 K, and the second set's often at heavier doping and lower temperature too. Those values hang on the gap, and on giving electrons and holes the same relaxation time.", "The undoped values hang on the gap, and the coefficient above all on the assumption that electrons and holes have the same relaxation time. At 600 and 900 K the two sets disagree even in its sign, so the bands alone don't settle it.", "The highest power factor is sought among the dopings of 10¹⁷ to 10²¹ per cm³ that give the coefficient the carriers' own sign, and leave the Fermi level within 0.5 eV of the gap. At 300 K its coefficient is under 100 μV/K in size, so the carriers' own conduction of heat would leave a poor thermoelectric."]}, "run_times": {"this_property": ["r²SCAN single point, 2 runs (4 atoms): 4 s (64 k-points) and 7 s (256 k-points) on 4 vCPUs.", "r²SCAN single point with band energies, 2 runs (4 atoms, 196 k-points): 6 s (bands at 16 k-points) and 7 s (bands at 98 k-points) on 4 vCPUs.", "r²SCAN+SOC single point with band energies, 2 runs (4 atoms, 196 k-points): 11 s (bands at 8 k-points) and 16 s (bands at 35 k-points) on 4 vCPUs (AMD EPYC).", "r²SCAN+SOC single point with band energies, 3 runs (4 atoms, 196 k-points): from 14 s (bands at 132 k-points) to 16 s (bands at 127 k-points) on 16 vCPUs (AMD EPYC), summing to 46 s.", "Gaussian-process model of a hybrid's correction to the bands, 4 runs: 2 s each on 4 vCPUs (AMD EPYC), summing to 8 s.", "HSE06+SOC single point with band energies, 3 runs (4 atoms, 49 k-points, light settings): from 48 s (bands at 20 k-points) to 62 s (bands at 26 k-points) on 16 vCPUs (AMD EPYC), summing to 2.6 min.", "BoltzTraP2, band interpolation and Boltzmann transport (4 atoms, 4 bands, 379 irreducible k-points): 18 s on 4 vCPUs (AMD EPYC).", "BoltzTraP2, band interpolation and search for valleys (4 atoms, 4 bands, 379 irreducible k-points): 15 s on 4 vCPUs (AMD EPYC).", "Together these used 61 vCPU-minutes."]}}